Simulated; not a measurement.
{"formula": "LaB4", "space_group": "P4/mbm", "property": "relaxed structure and ground state", "method": {"name": "PBE+D3", "program": "dft", "in_general": "The crystal is relaxed with density functional theory in a plane-wave PAW code, using PBE+D3, with spin. That is PBE, a GGA functional, with the D3(BJ) correction for dispersion forces. DFT starts from a learned potential's guess (PET-MAD or PET-OMat) where that lies near the starting structure, and from the starting structure too where the guess goes far. A few collinear magnetic orders are tried wherever a moment survives, and the relaxation keeps the starting symmetry unless such an order lowers it. All this is at 0 K, for perfectly ordered crystals, without zero-point energy, spin–orbit coupling or a Hubbard U."}, "values": {"volume_Å3_per_atom": 10.91, "density_g_per_cm3": 5.54, "formation_energy_eV_per_atom": -0.602, "band_gap_eV": 0.0, "magnetic_order": "none"}, "structure": {"cell": {"a": 7.251, "c": 4.152}, "sites": [["La", "4g", 0.1837, 0.6837, 0], ["B", "4e", 0, 0, 0.2057], ["B", "4h", 0.4116, 0.9116, 0.5], ["B", "8j", 0.0391, 0.1739, 0.5]], "relaxed_in": "PBE+D3", "starting_structure": "a measured one from the Crystallography Open Database", "before_relaxation": {"space_group": "P4/mbm", "cell": {"a": 7.324, "c": 4.181}, "sites": [["La", "4g", 0.1834, 0.6834, 0], ["B", "4e", 0, 0, 0.2088], ["B", "4h", 0.4116, 0.9116, 0.5], ["B", "8j", 0.0394, 0.1743, 0.5]]}}, "measured": ["Measured at an unlisted temperature: a = 7.324 Å and c = 4.181 Å (Kato et al., Acta Crystallographica B, 1974; COD 2105437). The relaxed volume is 2.7% smaller. In the measured cell, the relaxed fractional coordinates put every atom within 0.02 Å of its measured place."], "notes_on_the_results": {"notes": ["Relaxed LaB₄: space group P4/mbm, 20 atoms in the primitive cell, 10.91 Å³ per atom, 5.54 g/cm³", "Neighbours: La has 18 B at 2.79 to 3.13 Å and 5 La (4 at 3.75 and 1 at 3.77 Å). B1 has 5 B (1 at 1.71 and 4 at 1.78 Å) and 4 La at 2.79 Å. B2 has 3 B (2 at 1.76 and 1 at 1.81 Å) and 6 La (4 at 2.95 and 2 at 3.13 Å). B3 has 5 B (1 at 1.76, 2 at 1.78 and 2 at 1.83 Å) and 4 La (2 at 2.83 and 2 at 2.89 Å).", "Formation energy: −0.602 eV per atom, from double hcp La (space group P6_3/mmc) and α-rhombohedral B (space group R-3m).", "Magnetism: no moments survive from a start with parallel spins.", "Band gap (PBE+D3): none, as the valence and conduction bands overlap, by at least 0.62 eV. The density of states at the Fermi level, averaged over about 0.1 eV, is 0.12 per eV per atom."]}, "run_times": {"this_calculation": ["PBE+D3 single point, 4 runs (20 atoms): from 5 s (160 k-points, light settings) to 9 s (400 k-points) on 4 vCPUs (AMD EPYC), summing to 30 s.", "PBE+D3 relaxation (20 atoms, 160 k-points, 6 steps): 10 s on 16 vCPUs (Intel Xeon).", "PBE+D3 single point with band energies, 2 runs (20 atoms, 192 k-points): 9 s (bands at 128 k-points) and 12 s (bands at 338 k-points) on 16 vCPUs (AMD EPYC).", "PBE+D3 single point with band energies, 2 runs (20 atoms, 192 k-points): 10 s (bands at 11 k-points) and 19 s (bands at 23 k-points) on 4 vCPUs (AMD EPYC).", "s-dftd3, D3 dispersion energies at several volumes (20 atoms): 1 s on 4 vCPUs (AMD EPYC).", "Together these used 12 vCPU-minutes."]}}